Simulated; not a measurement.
{"formula": "Cu2MnGeSe4", "space_group": "Pmn2_1", "property": "lattice thermal conductivity", "of": {"temperature_K": 300}, "method": {"name": "the phonons' Boltzmann equation with three-phonon, four-phonon and isotope scattering but none by spins, and wave-like tunnelling between branches, on forces from r²SCAN", "program": "The DFT code, phono3py 4.13 and FourPhonon 1.3, with our own scripts for the force constants", "known_error": "In our test of r²SCAN near 300 K on 44 crystals that are bonded in three dimensions, it lay typically 13% above single crystals' measured values and 50% above polycrystals', and one in ten was off by a factor of 2. None of those was a metal or a magnet, or held hydrogen."}, "notes": ["The crystal is taken as perfectly ordered, and any mixing of its elements on one kind of site, as in a solid solution, would usually lower the conductivity, and greatly if their masses differ widely.", "The conductivity is a mean over directions, for the perfect lattice as it is at 0 K, whether or not that survives to this temperature.", "The strongest bonds set the cubic forces' share, which says little of a loosely held atom.", "The carriers' medians are weighted by the heat that each mode carries, and that of the free path needn't be the product of the other two. These medians follow whichever modes still carry the heat, so more scattering can raise them.", "Branches are counted from the lowest at each wavevector.", "The phonons' mesh has 441 wavevectors, and a listed mode's share of the heat is that of all its equivalent wavevectors together. The modes nearest Γ also stand for the longer waves that the mesh misses, so their shares, and those of the lowest frequencies, depend on the mesh.", "Tunnelling between branches is in the conductivity, and is left out of the shares of the heat and of the medians.", "An element's sites are numbered in the order in which the structure lists them.", "The heat capacity and the diffusivity too are the vibrations' alone.", "Wavevectors q are in the reciprocal axes of the conventional cell.", "The remaining notes are on the crystal's structure and ground state.", "r²SCAN can choose the wrong magnetic order, or give one to a crystal that really has none."], "caution": "Some of these results are doubtful; see the notes after them.", "structure": {"cell": {"a": 7.981, "b": 6.835, "c": 6.551}, "sites": [["Cu", "4b", 0.2489, 0.173, 0], ["Mn", "2a", 0, 0.3419, 0.4932], ["Ge", "2a", 0, 0.671, 0.9933], ["Se", "2a", 0, 0.3377, 0.881], ["Se", "2a", 0, 0.6884, 0.3602], ["Se", "4b", 0.241, 0.8423, 0.8661]], "relaxed_in": "r²SCAN", "starting_structure": "a calculated one from the Open Quantum Materials Database"}, "values": {"conductivity_W_per_m_K": 3.7, "conductivity_by_axis_W_per_m_K": {"a": 3.9, "b": 3.2, "c": 4.0}, "isotopically_pure_conductivity_W_per_m_K": 3.7, "conductivity_in_100_nm_grains_W_per_m_K": 1.9, "conductivity_by_axis_within_one_100_nm_grain_W_per_m_K": {"a": 2.0, "b": 1.6, "c": 2.0}, "frequency_below_which_heat_is_carried_in_100_nm_grains_cm-1": {"50%": 39, "90%": 102}, "percent_of_heat_by_the_lowest_three_branches_in_100_nm_grains": 65, "lattice_thermal_diffusivity_mm2_per_s": 2.1, "isochoric_heat_capacity_MJ_per_m3_K": 1.76, "heat_carriers": {"median_free_path_nm": 130, "median_speed_km_per_s": 1.9, "median_lifetime_ps": 46, "percent_of_heat_capacity_that_carries_half_the_heat": 0.39}, "frequency_below_which_heat_is_carried_cm-1": {"50%": 29, "90%": 76}, "percent_of_heat_by_frequency_cm-1": {"0 to 20": 21, "20 to 40": 53, "40 to 60": 12, "60 to 80": 5, "80 to 100": 3, "100 to 120": 4, "over 120": 2}, "percent_of_heat_by_branch": {"1": 28, "2": 30, "3": 24, "4": 2, "5": 1, "6": 1, "7 to 48": 15}, "modes_that_carry_the_most_heat": [{"branch": 3, "at": "q = (1/7, 0, 0)", "equivalent_wavevectors": 2, "frequency_cm-1": 26, "speed_km_per_s": 4.2, "lifetime_ps": 95, "percent_of_heat": 4.3}, {"branch": 3, "at": "q = (0, 0, 1/9)", "equivalent_wavevectors": 2, "frequency_cm-1": 26, "speed_km_per_s": 4.6, "lifetime_ps": 81, "percent_of_heat": 4.0}, {"branch": 3, "at": "q = (0, 1/7, 0)", "equivalent_wavevectors": 2, "frequency_cm-1": 29, "speed_km_per_s": 4.1, "lifetime_ps": 62, "percent_of_heat": 3.3}, {"branch": 3, "at": "q = (0, 1/7, 1/9)", "equivalent_wavevectors": 4, "frequency_cm-1": 37, "speed_km_per_s": 4.0, "lifetime_ps": 41, "percent_of_heat": 3.2}, {"branch": 3, "at": "q = (1/7, 0, 1/9)", "equivalent_wavevectors": 4, "frequency_cm-1": 34, "speed_km_per_s": 4.0, "lifetime_ps": 41, "percent_of_heat": 2.8}, {"branch": 2, "at": "q = (0, 0, 1/9)", "equivalent_wavevectors": 2, "frequency_cm-1": 11, "speed_km_per_s": 1.9, "lifetime_ps": 320, "percent_of_heat": 2.8}, {"branch": 2, "at": "q = (1/7, 0, 1/9)", "equivalent_wavevectors": 4, "frequency_cm-1": 20, "speed_km_per_s": 2.3, "lifetime_ps": 110, "percent_of_heat": 2.7}, {"branch": 2, "at": "q = (1/7, 1/7, 1/9)", "equivalent_wavevectors": 8, "frequency_cm-1": 24, "speed_km_per_s": 2.2, "lifetime_ps": 64, "percent_of_heat": 2.6}], "heat_capacity_weighted_anharmonic_linewidth_percent_of_frequency": 2.6, "cubic_forces_at_classical_thermal_displacements_percent_of_harmonic": 23, "four_phonon_percent_of_heat_carrying_phonons_scattering": 13, "tunnelling_percent_of_conductivity": 3}, "ground_state": {"method": "r²SCAN", "program": "dft", "energy_above_hull_meV_per_atom": 12, "magnetic_order": "antiferromagnetic"}, "notes_on_the_results": {"notes": ["The force constants were fitted to the forces in 46 randomly displaced supercells, without the long-range forces of Born charges, which couldn't be calculated.", "The forces are those of the antiferromagnetic state that was calculated, at 0 K. Its spins then have less symmetry than the crystal, so the fit averages the force constants over their domains, and misses the harmonic forces by 0.9%. Heat that the spins carry is left out, and so is their scattering of phonons. That scattering would lower the lattice's part, above all where the spins are disordered. In our test at 300 K, MnF₂, MnO and MnTe, and NiO and Fe₂O₃ with a U, came out at 0.7 to 1.4 times their measured conductivities, but Cr₂O₃ at 3.4 times.", "The conductivity would be 15% higher without four-phonon scattering, and 1% lower in the relaxation-time approximation.", "Our own correction for the longest sound waves, which phono3py's mesh samples poorly, gives 18% of the conductivity.", "The grains' walls are taken to scatter every phonon. The conductivity in grains includes 0.13 W/(m K) of tunnelling, which was calculated again with the walls' scattering added to the modes' widths. The values by axis within one grain include tunnelling.", "Tunnelling isn't calculated again for the mean values without four-phonon scattering and with one isotope of each element, but is held at 0.13 W/(m K).", "By the fitted force constants, the lowest optical mode at Γ is 42 cm⁻¹, moving the atoms mostly along a, with 53% of its kinetic energy on Cu and 47% on Se (24% on Se1 and 20% on Se2); and the lowest mode of the waves that double the cell, at q = (0, 0, 1/2), is 38 cm⁻¹, moving the atoms mostly along a, with 51% of its kinetic energy on Se (18% on Se1 and 18% on Se3) and 36% on Cu. Under 40 cm⁻¹ the fit can be off by tens of cm⁻¹, and can hide a weak instability. A mode can be low because its atoms are heavy, so these shares needn't show which atom is held most loosely.", "A separate calculation of its harmonic spectrum, by frozen waves, found no imaginary mode at its own wavevectors.", "The remaining notes are on the crystal's structure and ground state.", "Without a U, the gap in r²SCAN of a compound with moments on an open d shell can be several times too narrow."]}, "run_times": {"this_property": ["Drawing of randomly displaced supercells: 2 s on 4 vCPUs (AMD EPYC).", "r²SCAN single point, 50 runs (spin-polarised): from 69 s (96 atoms, 4 k-points) to 5.3 min (160 atoms, 2×2×2 k-mesh) on 16 vCPUs (AMD EPYC), summing to 1.7 h.", "PBEsol+U single point, 2 runs (32 atoms, 16 k-points, spin-polarised): 59 to 60 s each on 4 vCPUs (AMD EPYC).", "PBEsol+U single point, 2 runs (32 atoms, spin-polarised): 99 s (64 k-points) and 3.0 min (54 k-points) on 16 vCPUs.", "PBEsol+U search for the lowest filling of the orbitals (32 atoms, 9 k-points, spin-polarised, light settings): 68 s on 4 vCPUs (AMD EPYC).", "PBEsol+U relaxation (32 atoms, 32 k-points, spin-polarised, 5 steps): 63 s on 16 vCPUs (AMD EPYC).", "PBEsol+U single point with band energies, 4 runs (32 atoms, 54 k-points, spin-polarised): from 44 s (bands at 1 k-point) to 2.6 min (bands at 88 k-points) on 16 vCPUs (AMD EPYC), summing to 5.5 min.", "phono3py and FourPhonon, phonon Boltzmann transport with three-phonon scattering and randomly sampled four-phonon processes, after a fit of force constants to given forces (16 atoms, 441 three-phonon q-points): 4.4 min on 16 vCPUs (Intel Xeon).", "Together these used 32 vCPU-hours."]}}